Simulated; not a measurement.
{"title": "Ni dissolved in hexagonal VN", "series": ["Guests in hexagonal VN, between the sites", "Guests in hexagonal VN, on the N site", "Guests in hexagonal VN, on the V site", "Ni in conducting nitrides, between the sites", "Ni in conducting nitrides, on a metal's site", "Ni in conducting nitrides, on a non-metal's site"], "method": "Plane-wave PAW DFT in our DFT code, in a neutral periodic cell of the ideal crystal, of fixed size, at 0 K, with no zero-point energy or spin–orbit coupling. The learned potential PET-OMat-S 1.0 proposed starting structures, and gives none of the values. r²SCAN relaxed them with quicker settings: a 2×2×2 k-mesh, a smearing of 0.2 eV, coarser grids, larger cores for a host's late metals, and plane waves that fade out around 390 eV. r²SCAN's energies are single points at those structures, on a 6×6×6 mesh (interpolated from a coarser one) with that cutoff at 510 eV and a search for lower electronic and magnetic states, and are extrapolated from a smearing of 0.1 eV to none. PBEsol, RPBE and optB86b-vdW gave single points on the coarse mesh, with spin only where r²SCAN has moments and with those structures stretched to each one's own lattice, and take r²SCAN's correction for the mesh.", "definitions": "A solution energy is that of putting one guest atom in the crystal, and is positive where that costs energy. The guest comes from face-centred cubic Ni, whose atoms' moments, in μB, are 0.7 in r²SCAN, 0.6 in PBEsol, 0.7 in RPBE and 0.6 in optB86b-vdW. A removed host atom goes to a reservoir at either of two limits. Each is where the host meets that pure element (body-centred cubic V; N₂ gas) or, if that comes first, where the other element's vacancies cost nothing. Each method has its own limits, which are named as in r²SCAN. These are outer bounds, which ignore antisites, the host's other compounds and any that the guest would form. A relaxation volume is by how much the defect would swell the crystal at a fixed shape (which the bulk modulus also assumes), from the cell's pressure. The strain energy is roughly what that swelling would take off the solution energy, and hasn't been taken off. A route's highest saddle includes the making of any vacancy, and so is its activation energy in equilibrium, along its easiest direction. Routes and sites that aren't listed aren't compared, and may be lower.", "known_errors": "These solution energies haven't been checked against measurements. Interstitials' barriers in compounds haven't been checked against measurements. In compounds, activation energies were on average 51% off the measured ones, and 9 of 10 were too high. That misses our mark for the values. In tests, a final mesh 1.6 times as dense moved 9 solution energies by 0.03 eV on average (0.9% of their size, and 0.06 eV at most). Cells of twice the size moved 15 solution energies by 0.05 eV on average (1.4% of their size, and 0.19 eV at most). VASP in our DFT code's place moved 9 solution energies by 0.01 eV on average (0.3% of their size, and 0.03 eV at most).", "doubts": ["Some of these results are doubtful; see the notes after them."], "host": {"name": "hexagonal VN", "structure": "WC type", "space_group": "P-6m2 (187)", "r²SCAN lattice constants, Å": [2.728, 2.728, 2.633], "r²SCAN bulk modulus, GPa": 359, "supercell": "128 sites, at least 10.53 Å from their images", "formation energy, eV per atom": {"r²SCAN": -1.35, "PBEsol": -1.38, "RPBE": -0.97, "optB86b-vdW": -1.37}, "r²SCAN mean Bader charges, e": {"V": 1.49, "N": -1.49}, "r²SCAN chemical potentials, in eV from the pure elements'": {"V-rich": {"V": 0.0, "N": -2.71}, "N-rich": {"V": -2.71, "N": 0.0}}}, "sites": {"on the V site": {"solution energy, eV": {"against pure V": {"r²SCAN": 4.14, "PBEsol": 3.94, "RPBE": 3.73, "optB86b-vdW": 3.94}, "V-rich": {"r²SCAN": 4.14, "PBEsol": 3.94, "RPBE": 3.73, "optB86b-vdW": 3.94}, "N-rich": {"r²SCAN": 1.43, "PBEsol": 1.19, "RPBE": 1.79, "optB86b-vdW": 1.2}}, "agreement": "r²SCAN, PBEsol, RPBE and optB86b-vdW put its value against pure V from 3.73 to 4.14 eV, a spread of 10% of r²SCAN's value.", "in r²SCAN": {"guest's nearest atoms' distances, Å": {"N": [2.06, 2.06, 2.06, 2.22, 2.23, 2.23], "V": [2.5]}, "guest's Bader charge, e": 0.57, "guest's Bader volume, Å³": 9.3, "guest's moment, μB": 0.0, "relaxation volume, Å³": 0.1, "those distances in the perfect crystal, Å": {"N": [2.05, 2.05, 2.05, 2.05, 2.05, 2.05], "V": [2.63, 2.63]}, "guest's distance from the site, Å": 0.11, "largest move of a host atom, Å": 0.1, "strain energy of the fixed cell, eV": 0.0, "atoms around the guest (x y z from it, Å)": "N 1.42 -0.82 1.25; N -1.42 -0.82 1.25; N 0.00 1.64 1.25; N 1.43 -0.83 -1.48; N -1.44 -0.83 -1.48; N 0.00 1.66 -1.48; V 0.00 0.00 2.50; V 0.00 0.00 -2.68; V 1.37 -2.34 -0.11; V 2.71 -0.02 -0.11; V -1.38 -2.34 -0.11; V 1.34 2.36 -0.11; V -2.72 -0.02 -0.11; V -1.34 2.36 -0.11; N 0.00 -3.14 1.20; N 2.72 1.57 1.20; N -2.72 1.57 1.20; N 0.00 -3.14 -1.42; N 2.72 1.57 -1.42; N -2.73 1.57 -1.42"}}, "on the N site": {"solution energy, eV": {"against pure N": {"r²SCAN": 7.86, "PBEsol": 7.77, "RPBE": 6.81, "optB86b-vdW": 7.58}, "V-rich": {"r²SCAN": 5.16, "PBEsol": 5.02, "RPBE": 4.86, "optB86b-vdW": 4.84}, "N-rich": {"r²SCAN": 7.86, "PBEsol": 7.77, "RPBE": 6.81, "optB86b-vdW": 7.58}}, "agreement": "r²SCAN, PBEsol, RPBE and optB86b-vdW put its value against pure N from 6.81 to 7.86 eV, a spread of 13% of r²SCAN's value.", "in r²SCAN": {"guest's nearest atoms' distances, Å": {"V": [2.19, 2.19, 2.19, 2.19, 2.19, 2.19], "N": [2.63, 2.63, 2.75, 2.75, 2.75, 2.75, 2.75, 2.75]}, "guest's Bader charge, e": -0.54, "guest's Bader volume, Å³": 10.9, "guest's moment, μB": 0.0, "relaxation volume, Å³": 9.2, "those distances in the perfect crystal, Å": {"V": [2.05, 2.05, 2.05, 2.05, 2.05, 2.05], "N": [2.63, 2.63]}, "guest's distance from the site, Å": 0.0, "largest move of a host atom, Å": 0.14, "strain energy of the fixed cell, eV": 0.09, "atoms around the guest (x y z from it, Å)": "V 0.00 -1.70 1.38; V -1.47 0.85 1.38; V -1.47 0.85 -1.39; V 0.00 -1.70 -1.39; V 1.47 0.85 1.38; V 1.47 0.85 -1.38; N 0.00 0.00 2.63; N 0.00 0.00 -2.63; N -2.74 0.02 0.00; N -1.35 -2.39 0.00; N -1.39 2.37 0.00; N 1.36 -2.39 0.00; N 1.40 2.37 0.00; N 2.75 0.02 0.00; V -2.72 -1.57 1.31; V -2.72 -1.57 -1.32; V 0.00 3.15 1.31; V 0.00 3.15 -1.32; V 2.73 -1.57 1.31; V 2.73 -1.57 -1.32"}}, "added, as an interstitial": {"solution energy, eV": {"r²SCAN": 7.44, "PBEsol": 7.4, "RPBE": 7.14, "optB86b-vdW": 7.31}, "agreement": "r²SCAN, PBEsol, RPBE and optB86b-vdW put it from 7.14 to 7.44 eV, a spread of 4% of r²SCAN's value.", "in r²SCAN": {"form": "The guest lies off the sites, 1.57 Å from the nearest.", "guest's nearest atoms' distances, Å": {"N": [1.76, 1.76, 1.77], "V": [2.2, 2.2, 2.2, 2.2, 2.2, 2.2]}, "guest's Bader charge, e": -0.06, "guest's Bader volume, Å³": 8.2, "guest's moment, μB": 0.13, "relaxation volume, Å³": 14.7, "atoms around the guest (x y z from it, Å)": "N -1.53 0.88 0.00; N 0.00 -1.76 0.00; N 1.53 0.88 0.00; V -1.48 -0.86 -1.39; V -1.48 -0.86 1.39; V 0.00 1.71 1.39; V 0.00 1.71 -1.39; V 1.48 -0.86 1.39; V 1.48 -0.86 -1.39; N -1.38 0.80 -2.64; N -1.38 0.80 2.64; N 0.00 -1.59 -2.64; N 0.00 -1.59 2.64; N 1.38 0.80 2.64; N 1.38 0.80 -2.64; N -2.75 -1.59 0.00; N 0.00 3.18 0.00; N 2.76 -1.59 0.00; V -2.76 1.59 1.34; V -2.76 1.59 -1.34; V 0.00 -3.19 1.34; V 0.00 -3.19 -1.34", "strain energy of the fixed cell, eV": 0.22}}}, "compared": {"V-rich": {"lowest of these sites": {"r²SCAN": "V site", "PBEsol": "V site", "RPBE": "V site", "optB86b-vdW": "V site"}, "each route's highest saddle over the guest on its lowest site, eV": {"as an interstitial": {"r²SCAN": 6.18, "PBEsol": 6.57, "RPBE": 6.26, "optB86b-vdW": 6.33}, "by V vacancies": {"r²SCAN": 6.3, "PBEsol": 6.82, "RPBE": 5.79, "optB86b-vdW": 6.61}, "by N vacancies": {"r²SCAN": 4.64, "PBEsol": 4.48, "RPBE": 4.26, "optB86b-vdW": 4.32}}, "lowest of these routes": {"r²SCAN": "by N vacancies", "PBEsol": "by N vacancies", "RPBE": "by N vacancies", "optB86b-vdW": "by N vacancies"}}, "N-rich": {"lowest of these sites": {"r²SCAN": "V site", "PBEsol": "V site", "RPBE": "V site", "optB86b-vdW": "V site"}, "each route's highest saddle over the guest on its lowest site, eV": {"as an interstitial": {"r²SCAN": 8.89, "PBEsol": 9.33, "RPBE": 8.21, "optB86b-vdW": 9.07}, "by V vacancies": {"r²SCAN": 3.59, "PBEsol": 4.06, "RPBE": 3.85, "optB86b-vdW": 3.88}, "by N vacancies": {"r²SCAN": 12.77, "PBEsol": 12.75, "RPBE": 10.09, "optB86b-vdW": 12.52}}, "lowest of these routes": {"r²SCAN": "by V vacancies", "PBEsol": "by V vacancies", "RPBE": "by V vacancies", "optB86b-vdW": "by V vacancies"}}}, "notes_on_the_results": {"doubts": ["The route by N vacancies has doubts, which its own record lists."]}, "run_times": ["r²SCAN relaxation of the perfect supercell, in our DFT code (128 atoms): 50 s on 16 vCPUs (AMD EPYC).", "r²SCAN single points at the full cutoff, on the fine mesh with a search for lower electronic states, and on the coarse mesh, in our DFT code, 6 runs (128 to 129 atoms): 379 to 1,634 s each on 32 vCPUs (AMD EPYC, AMD EPYC 9755, Intel Xeon).", "single points in PBEsol, RPBE, optB86b-vdW, in our DFT code, 4 runs (128 to 129 atoms): 97 to 3,564 s each on 8 vCPUs (AMD EPYC, Intel Xeon).", "relaxations of a reference crystal or molecule in each functional, in our DFT code, 8 runs (1 to 2 atoms): 7 to 26 s each on 8 vCPUs (AMD EPYC).", "a search for single sites' forms with the learned potential PET-OMat-S 1.0, which only proposes structures, 2 runs (128 atoms): 86 to 102 s each on 4 vCPUs (AMD EPYC).", "r²SCAN relaxations of one site, in our DFT code, 2 runs (128 atoms): 131 to 227 s each on 8 vCPUs (AMD EPYC).", "a search for forms and paths with the learned potential PET-OMat-S 1.0, which only proposes structures (129 atoms): 788 s on 8 vCPUs (AMD EPYC).", "a stretch of the search for the lowest path, which is many r²SCAN relaxations and elastic bands, in our DFT code, 3 runs (129 atoms): 3 to 3,629 s each on 16 vCPUs (AMD EPYC, Intel Xeon).", "single points in HSE06, in our DFT code (129 atoms): 120 s on one H100."]}